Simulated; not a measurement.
{"formula": "Cs2CrCl5·4H2O", "space_group": "C2/c", "property": "band gap and magnetic moments under pressure", "method": {"name": "r²SCAN+U (U = 1 eV on Cr), from cells of slightly less and more volume with the shape and atoms relaxed, at 0 K", "program": "dft", "known_error": "In our tests of r²SCAN on nine mostly stiff crystals without moments, the gap's dE/d ln V was on average 1.0 eV from the measured one and its dE/dP 7 meV per GPa, though a soft crystal's error per GPa can be many times that, and those tests say nothing of a magnet's slopes."}, "notes": ["The remaining notes are on the crystal's structure and ground state.", "In our tests on five chlorides and bromides, the gap in r²SCAN with a U was up to 1.5 eV too narrow.", "r²SCAN+U can choose the wrong magnetic order, or give one to a crystal that really has none."], "caution": "Some of these results are doubtful; see the notes after them.", "structure": {"cell": {"a": 19.387, "b": 6.084, "c": 14.067, "beta": 118.74}, "sites": [["Cs", "8f", 0.2019, 0.4889, 0.3276], ["Cr", "4a", 0, 0, 0], ["O", "8f", 0.0643, 0.1521, 0.9423], ["O", "8f", 0.0304, 0.2891, 0.4647], ["H", "8f", 0.0138, 0.3264, 0.389], ["H", "8f", 0.0349, 0.233, 0.874], ["H", "8f", 0.0853, 0.3417, 0.5073], ["H", "8f", 0.1055, 0.2553, 0.9919], ["Cl", "4e", 0, 0.5116, 0.25], ["Cl", "8f", 0.1084, 0.0094, 0.6712], ["Cl", "8f", 0.1909, 0.4909, 0.0697]], "relaxed_in": "r²SCAN+U (U = 1 eV on Cr)", "starting_structure": "a calculated one from the Materials Project"}, "values": {"gap_slope_with_pressure_meV_per_GPa": 60.1, "gap_slope_with_log_volume_eV": -0.84, "least_direct_gap_slope_with_log_volume_eV": -0.44, "log_moment_slope_with_log_volume": 0.01, "hydrostatic_bulk_modulus_GPa": 14.0}, "ground_state": {"method": "r²SCAN+U", "program": "dft", "energy_above_hull_meV_per_atom": 0, "band_gap_eV": 3.44, "magnetic_order": "ferromagnetic", "kind_of_order_is_decided_in_this_method": false}, "notes_on_the_results": {"notes": ["With 2% less and more volume (steps of 0.02 in ln V), and the shape and atoms relaxed, in the same magnetic order, the pressure changes by +0.29 and −0.27 GPa, which is a bulk modulus of 14.0 GPa. Each 1% of volume changes a by 0.53%, b by 0.20% and c by 0.41%, and the angles too.", "The r²SCAN+U gap changes by +17 meV when squeezed and by −17 meV when stretched, so dE/d ln V is −0.84 eV and dE/dP is 60.1 meV per GPa.", "The least direct gap changes by +8 meV when squeezed and by −9 meV when stretched, so its dE/d ln V is −0.44 eV and its dE/dP is 31.1 meV per GPa.", "The integral of the spin density's size, which is 0.16 μB per atom, changes by −0.01% when squeezed and by +0.01% when stretched, so d ln m/d ln V is 0.01. The net moment doesn't change.", "A slope of under 1 eV in the volume is within the method's error, so even its sign is unsure.", "The remaining notes are on the crystal's structure and ground state.", "The crystal's relaxation moved far from the starting structure.", "The magnetic order is undecided, since the lowest states are too close to rank with confidence.", "The gap depends on the order: in r²SCAN+U and on the same k-points, another state, with opposed spins and no net moment, has a gap that is 0.08 eV wider."]}, "run_times": {"this_property": ["r²SCAN+U relaxation in a fixed cell, 9 runs (40 atoms, 60 k-points, spin-polarised): from 35 s (4 steps) to 3.0 min (5 steps) on 16 vCPUs, summing to 13 min.", "r²SCAN+U single point with band energies, 3 runs (40 atoms, 60 k-points, bands at 28 k-points, spin-polarised): 56 to 66 s each on 16 vCPUs (Intel Xeon), summing to 3.1 min.", "Together these used 4.2 vCPU-hours."]}}